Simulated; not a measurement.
{"formula": "Ca2RuH6", "space_group": "Fm-3m", "property": "electronic permittivity and Born charges", "method": {"name": "HSE06 perturbation theory, with the ions held, on the structure from r²SCAN", "program": "dft", "known_error": "In our tests of HSE06 on 19 crystals without moments, the electronic permittivity was typically 2% from the measured one, and at worst 35% too low."}, "notes": ["The indices and the reflectance, at normal incidence, hold well below the gap and above the vibrations, and the polarisability is by Clausius and Mossotti's relation.", "Tensors have x along a and y in the plane of a and b, and a Born tensor is that of the atom at its site's listed position, with a row for each direction of the field.", "The structure's stability wasn't tested in HSE06.", "The remaining notes are on the crystal's structure and ground state.", "The gap in r²SCAN is typically 20 to 30% too narrow, by our tests."], "structure": {"cell": {"a": 7.186}, "sites": [["Ca", "8c", 0.25, 0.25, 0.25], ["Ru", "4a", 0, 0, 0], ["H", "24e", 0.237, 0, 0]], "relaxed_in": "r²SCAN", "starting_structure": "a calculated one from the Materials Project"}, "values": {"electronic_permittivity": 4.14, "refractive_index": 2.03, "principal_refractive_indices": [2.034, 2.034, 2.034], "birefringence": 0.0, "reflectance_below_the_gap": 0.116, "electronic_polarisability_Å3_per_formula_unit": 11.3, "electronic_permittivity_tensor": [[4.14, 0, 0], [0, 4.14, 0], [0, 0, 4.14]], "born_charges_e": [{"site": "Ca", "mean": 2.2}, {"site": "Ru", "mean": -2.33}, {"site": "H", "mean": -0.35, "tensor": [[-0.87, 0, 0], [0, -0.08, 0], [0, 0, -0.08]]}]}, "ground_state": {"method": "r²SCAN", "program": "dft", "energy_above_hull_meV_per_atom": 0, "magnetic_order": "none"}, "run_times": {"this_property": ["HSE06 single point (9 atoms, 4×4×4 k-mesh): 8 s on 16 vCPUs (AMD EPYC).", "HSE06 DFPT permittivity and Born charges with their ground state (9 atoms, 4×4×4 k-mesh, 4×4×4 k-mesh for the field's response in a reduced basis, 8×8×8 k-mesh for the sum of the electric susceptibility, 3×3×3 k-mesh for the exact exchange in that response): 79 s on 16 vCPUs (Intel Xeon).", "Together these used 23 vCPU-minutes."]}}